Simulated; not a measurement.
{"formula": "ScCu4Si2", "space_group": "R-3m", "property": "relaxed structure and formation energy", "method": {"name": "r²SCAN", "program": "dft", "known_error": "On alloys and other crystals with few anions or none in our tests, it missed measured formation enthalpies by 0.05 eV per atom and volumes by 1.5% on average. Its competing phases and elements may have used any of our builds. Put on one zero, their energies agreed within 0.13 meV per atom in nine of ten, but about one magnetic run in fifty ended in another state."}, "notes": ["A learned potential took the relaxation's first steps, and DFT finished it. No distortion of lower symmetry was looked for, except any that an order of spins or orbitals brings, so the crystal may be unstable against one.", "The hull is built from a list of measured and predicted phases of these elements, in the same method. Most of those were relaxed by a learned potential and then loosely by DFT, which in a few left the potential's cell as it was.", "In our tests the cohesive energies of 22 transition metals missed by 0.4 eV per atom on average, and a compound carries its elements' errors in proportion.", "The states at the Fermi level are averaged over about 0.1 eV.", "A label such as Cu1 counts that element's sites, in the structure's order.", "The formation energy is relative to hcp Sc (ferromagnetic in r²SCAN, unlike the real metal; the moments lower that metal by about 40 meV per Sc atom), fcc Cu and diamond Si."], "values": {"formation_energy_eV_per_atom": -0.315, "energy_above_hull_meV_per_atom": 65, "cohesive_energy_eV_per_atom": 4.45, "band_gap_eV": 0.0, "states_at_fermi_level_per_eV_per_atom": 0.38, "unenhanced_sommerfeld_coefficient_mJ_per_K2_per_mol_of_atoms": 0.9, "density_g_per_cm3": 6.08, "volume_Å3_per_atom": 13.86, "magnetic_order": "none", "dimensions_of_bonding": 3, "is_polar": false, "nearest_neighbours_Å": {"Cu–Si": 2.32, "Sc–Si": 2.87}, "neighbours": {"Sc": "6 Si at 2.87 Å and 8 Cu (2 at 2.93 and 6 at 3.03 Å)", "Cu1": "4 Si (1 at 2.42 and 3 at 2.60 Å), 6 Cu (3 at 2.49 and 3 at 2.59 Å) and 1 Sc at 2.93 Å", "Cu2": "3 Si at 2.32 Å, 3 Cu at 2.49 Å and 3 Sc at 3.03 Å", "Si": "7 Cu (3 at 2.32, 1 at 2.42 and 3 at 2.60 Å) and 3 Sc at 2.87 Å"}, "shortest_distances_of_other_pairs_Å": {"Sc–Sc": 3.98, "Si–Si": 3.98}, "lowest_mixture_of_other_formulas": [{"formula": "Sc3Cu4Si4", "space_group": "Immm", "share_of_atoms": 0.524, "formation_energy_eV_per_atom": -0.652, "structure_is_from": "the Materials Project"}, {"formula": "Cu4Si", "space_group": "P2_13", "share_of_atoms": 0.476, "formation_energy_eV_per_atom": -0.081, "structure_is_from": "our own calculations"}], "energy_above_that_mixture_meV_per_atom": 65}, "structure": {"cell": {"a": 3.984, "c": 21.173}, "sites": [["Sc", "3a", 0, 0, 0], ["Cu", "6c", 0, 0, 0.1384], ["Cu", "6c", 0, 0, 0.4267], ["Si", "6c", 0, 0, 0.2525]], "relaxed_in": "r²SCAN", "before_relaxation": {"source": "a calculated one from the Alexandria database", "space_group": "R-3m", "cell": {"a": 4.02, "c": 21.255}, "sites": [["Sc", "3a", 0, 0, 0], ["Cu", "6c", 0, 0, 0.1387], ["Cu", "6c", 0, 0, 0.4257], ["Si", "6c", 0, 0, 0.2537]]}}, "notes_on_the_results": {"notes": ["Another structure of this formula, one from Alexandria in space group P4_2/mnm, lies 52 meV per atom below the crystal. That structure has a formation energy of −0.368 eV per atom and 13.5 Å³ per atom, and is listed with 14 atoms in its primitive cell. On its own mesh of k-points, that structure's gap is zero in r²SCAN.", "No lower state came from starting with parallel or opposed spins."]}, "run_times": {"relaxation_and_ground_state": ["The learned potential PET-MAD, first guess at the structure, which DFT may not use (7 atoms): 9 s on 4 vCPUs (Intel Xeon).", "r²SCAN single point, 7 runs: from 7 s (7 atoms, 392 k-points, light settings) to 31 s (14 atoms, 196 k-points, spin-polarised, light settings) on 4 vCPUs (Intel Xeon), summing to 2.1 min.", "r²SCAN single point, 2 runs (14 atoms, 196 k-points, spin-polarised, light settings): 10 to 24 s each on 16 vCPUs.", "r²SCAN relaxation (7 atoms, 400 k-points, 6 steps): 21 s on 4 vCPUs (Intel Xeon).", "r²SCAN relaxation (7 atoms, 1,323 k-points, 5 steps): 17 s on 16 vCPUs (Intel Xeon).", "r²SCAN single point with band energies (7 atoms, 500 k-points, bands at 276 k-points): 46 s on 4 vCPUs (Intel Xeon).", "Together these used 27 vCPU-minutes."]}}